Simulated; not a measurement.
{"series": "A film of polar (Pca2₁) ZrO₂ (001), 8 cation planes thick, at the polar bulk's lattice, between Ti-ended TiN(111) electrodes", "what_changes": "the foreign atoms at the top face", "about": "These values are gathered from the members' own records, and the series may have further members that aren't given here. A pair of members is compared in the methods that have both. The methods disagree on it if two put it in opposite orders, each by more than any stated margin, and it's otherwise too close to tell if one is within that margin. Signs are counted likewise. A percentage is null where the mean size is within the margin. Agreement between methods doesn't show that they're right.", "quantities": [{"quantity": "the electron barrier at the top electrode, with the polarisation pointing towards it, with HSE06's band edges, in eV", "methods_and_checks": ["Each is a shorted, periodic stack at 0 K, relaxed in r²SCAN+rVV10 in VASP from one domain, with interfaces that the learned potential PET-MAD proposed. The other methods are single points on that structure. The electrodes are strained onto the film, by amounts and in cells that can differ between members. An alloy is one ordered arrangement. A stack with an electrode of pure Fe, Co or Ni has collinear spin, and any other has no spin, even if it's magnetic. A barrier is the distance from the Fermi level to the film's band edge, extrapolated to its outermost cations along the straight line of the electrostatic potential at its middle's atoms, whose slope is the field. In a polar (001) fluorite that line is fitted with a tail from each face, which falls to 31% a plane, so its field is the one that the middle would have without the faces' distortions. The values with HSE06's edges are r²SCAN+rVV10's, moved by HSE06's shift of the edge in the film's bulk, so for one bulk their changes are r²SCAN+rVV10's own. These ideal interfaces miss our marks against measured ones, which are rough, oxidised and full of defects. Our 52 barriers with HSE06's edges are a mean of 0.6 eV (28%) off, counting three that we couldn't calculate as wholly wrong, and their changes between electrodes 0.47 eV (94%), with 71% of signs right. In GaN the Fermi level always came out too near the valence band, by up to 1.2 eV. In our own tests, HSE06 in the whole stack differed from its edges alone by a mean of 0.15 eV, and by up to 0.7 (25%). An electrode twice as thick moved two stacks' barriers by up to 0.07 eV (3%), and Quantum ESPRESSO matched VASP's PBEsol barriers to a mean of 0.01 eV (under 1%). Faces of nearly the same energy can have very different barriers, and the search can miss a lower one. Between HfO₂, Hf₀.₅Zr₀.₅O₂ and ZrO₂ on one electrode, beyond the usual shift between those films, 30% of the barriers differed by over 0.25 eV (14% of their mean), and the worst by 2.5 eV, which can reverse the change on switching. So such a difference may come from the face that was found, and not from the film or electrode."], "members": [{"member": "1/2 F added for each outermost cation", "note": "The film is reconstructed at the face that the polarisation points towards, which can move a barrier by several tenths of an eV. It has doubts on spin, carriers that may spill into the film in r²SCAN+rVV10 and a barrier that electrons in the film probably pin.", "HSE06's edges on r²SCAN+rVV10's line-up": 1.24}, {"member": "1/2 H added for each outermost cation", "note": "The film is reconstructed at the face that the polarisation points towards, which can move a barrier by several tenths of an eV. It has doubts on spin, carriers that may spill into the film in r²SCAN+rVV10 and a barrier that electrons in the film probably pin.", "HSE06's edges on r²SCAN+rVV10's line-up": 1.06}, {"member": "1/2 N added for each outermost cation", "note": "The film is reconstructed at the face that the polarisation points towards, which can move a barrier by several tenths of an eV. It has doubts on spin, carriers that may spill into the film in r²SCAN+rVV10 and a barrier that electrons in the film probably pin.", "HSE06's edges on r²SCAN+rVV10's line-up": 0.92}, {"member": "1/2 O added and 1/2 H added for each outermost cation", "note": "The film is reconstructed at the face that the polarisation points towards, which can move a barrier by several tenths of an eV. It has doubts on carriers that may spill into the film in r²SCAN+rVV10 and a barrier that electrons in the film probably pin.", "HSE06's edges on r²SCAN+rVV10's line-up": 1.09}, {"member": "1/2 O removed and 1/2 F added for each outermost cation", "note": "The film is reconstructed at the face that the polarisation points towards, which can move a barrier by several tenths of an eV. It has doubts on carriers that may spill into the film in r²SCAN+rVV10 and a barrier that electrons in the film probably pin.", "HSE06's edges on r²SCAN+rVV10's line-up": 1.09}, {"member": "1/2 O removed and 1/2 N added for each outermost cation", "note": "The film is reconstructed at the face that the polarisation points towards, which can move a barrier by several tenths of an eV. It has doubts on spin, carriers that may spill into the film in r²SCAN+rVV10 and a barrier that electrons in the film probably pin.", "HSE06's edges on r²SCAN+rVV10's line-up": 0.6}, {"member": "no change", "note": "The film is reconstructed at the face that the polarisation points towards, which can move a barrier by several tenths of an eV. It has doubts on spin, carriers that may spill into the film in r²SCAN+rVV10 and a barrier that electrons in the film probably pin.", "HSE06's edges on r²SCAN+rVV10's line-up": 0.67}]}, {"quantity": "the electron barrier at the top electrode, with the polarisation pointing towards it, in eV", "methods_and_checks": ["Each is a shorted, periodic stack at 0 K, relaxed in r²SCAN+rVV10 in VASP from one domain, with interfaces that the learned potential PET-MAD proposed. The other methods are single points on that structure. The electrodes are strained onto the film, by amounts and in cells that can differ between members. An alloy is one ordered arrangement. A stack with an electrode of pure Fe, Co or Ni has collinear spin, and any other has no spin, even if it's magnetic. A barrier is the distance from the Fermi level to the film's band edge, extrapolated to its outermost cations along the straight line of the electrostatic potential at its middle's atoms, whose slope is the field. In a polar (001) fluorite that line is fitted with a tail from each face, which falls to 31% a plane, so its field is the one that the middle would have without the faces' distortions. These ideal interfaces miss our marks against measured ones, which are rough, oxidised and full of defects. Our 52 barriers with HSE06's edges are a mean of 0.6 eV (28%) off, counting three that we couldn't calculate as wholly wrong, and their changes between electrodes 0.47 eV (94%), with 71% of signs right. In GaN the Fermi level always came out too near the valence band, by up to 1.2 eV. In our own tests, HSE06 in the whole stack differed from its edges alone by a mean of 0.15 eV, and by up to 0.7 (25%). An electrode twice as thick moved two stacks' barriers by up to 0.07 eV (3%), and Quantum ESPRESSO matched VASP's PBEsol barriers to a mean of 0.01 eV (under 1%). Faces of nearly the same energy can have very different barriers, and the search can miss a lower one. Between HfO₂, Hf₀.₅Zr₀.₅O₂ and ZrO₂ on one electrode, beyond the usual shift between those films, 30% of the barriers differed by over 0.25 eV (14% of their mean), and the worst by 2.5 eV, which can reverse the change on switching. So such a difference may come from the face that was found, and not from the film or electrode."], "members": [{"member": "1/2 F added for each outermost cation", "note": "The film is reconstructed at the face that the polarisation points towards, which can move a barrier by several tenths of an eV. It has doubts on spin, carriers that may spill into the film in r²SCAN+rVV10 and a barrier that electrons in the film probably pin.", "r²SCAN+rVV10": 0.83, "PBEsol": 0.71, "LDA": 0.69, "RPBE": 0.74, "TASK": 1.04}, {"member": "1/2 H added for each outermost cation", "note": "The film is reconstructed at the face that the polarisation points towards, which can move a barrier by several tenths of an eV. It has doubts on spin, carriers that may spill into the film in r²SCAN+rVV10 and a barrier that electrons in the film probably pin.", "r²SCAN+rVV10": 0.65, "PBEsol": 0.52, "LDA": 0.5, "RPBE": 0.55, "TASK": 0.84}, {"member": "1/2 N added for each outermost cation", "note": "The film is reconstructed at the face that the polarisation points towards, which can move a barrier by several tenths of an eV. It has doubts on spin, carriers that may spill into the film in r²SCAN+rVV10 and a barrier that electrons in the film probably pin.", "r²SCAN+rVV10": 0.51, "PBEsol": 0.42, "LDA": 0.4, "RPBE": 0.44, "TASK": 0.66}, {"member": "1/2 O added and 1/2 H added for each outermost cation", "note": "The film is reconstructed at the face that the polarisation points towards, which can move a barrier by several tenths of an eV. It has doubts on carriers that may spill into the film in r²SCAN+rVV10 and a barrier that electrons in the film probably pin.", "r²SCAN+rVV10": 0.68, "PBEsol": 0.59, "LDA": 0.58, "RPBE": 0.61, "TASK": 0.8}, {"member": "1/2 O removed and 1/2 F added for each outermost cation", "note": "The film is reconstructed at the face that the polarisation points towards, which can move a barrier by several tenths of an eV. It has doubts on carriers that may spill into the film in r²SCAN+rVV10 and a barrier that electrons in the film probably pin.", "r²SCAN+rVV10": 0.68, "PBEsol": 0.6, "LDA": 0.57, "RPBE": 0.62, "TASK": 0.81}, {"member": "1/2 O removed and 1/2 N added for each outermost cation", "note": "The film is reconstructed at the face that the polarisation points towards, which can move a barrier by several tenths of an eV. It has doubts on spin, carriers that may spill into the film in r²SCAN+rVV10 and a barrier that electrons in the film probably pin.", "PBEsol": 0.2, "LDA": 0.2, "RPBE": 0.16, "TASK": 0.07}, {"member": "no change", "note": "The film is reconstructed at the face that the polarisation points towards, which can move a barrier by several tenths of an eV. It has doubts on spin, carriers that may spill into the film in r²SCAN+rVV10 and a barrier that electrons in the film probably pin.", "r²SCAN+rVV10": 0.26, "PBEsol": 0.26, "LDA": 0.26, "RPBE": 0.23}]}, {"quantity": "the electron barrier at the top electrode, with the polarisation pointing away from it, with HSE06's band edges, in eV", "methods_and_checks": ["Each is a shorted, periodic stack at 0 K, relaxed in r²SCAN+rVV10 in VASP from one domain, with interfaces that the learned potential PET-MAD proposed. The other methods are single points on that structure. The electrodes are strained onto the film, by amounts and in cells that can differ between members. An alloy is one ordered arrangement. A stack with an electrode of pure Fe, Co or Ni has collinear spin, and any other has no spin, even if it's magnetic. A barrier is the distance from the Fermi level to the film's band edge, extrapolated to its outermost cations along the straight line of the electrostatic potential at its middle's atoms, whose slope is the field. In a polar (001) fluorite that line is fitted with a tail from each face, which falls to 31% a plane, so its field is the one that the middle would have without the faces' distortions. The values with HSE06's edges are r²SCAN+rVV10's, moved by HSE06's shift of the edge in the film's bulk, so for one bulk their changes are r²SCAN+rVV10's own. These ideal interfaces miss our marks against measured ones, which are rough, oxidised and full of defects. Our 52 barriers with HSE06's edges are a mean of 0.6 eV (28%) off, counting three that we couldn't calculate as wholly wrong, and their changes between electrodes 0.47 eV (94%), with 71% of signs right. In GaN the Fermi level always came out too near the valence band, by up to 1.2 eV. In our own tests, HSE06 in the whole stack differed from its edges alone by a mean of 0.15 eV, and by up to 0.7 (25%). An electrode twice as thick moved two stacks' barriers by up to 0.07 eV (3%), and Quantum ESPRESSO matched VASP's PBEsol barriers to a mean of 0.01 eV (under 1%). Faces of nearly the same energy can have very different barriers, and the search can miss a lower one. Between HfO₂, Hf₀.₅Zr₀.₅O₂ and ZrO₂ on one electrode, beyond the usual shift between those films, 30% of the barriers differed by over 0.25 eV (14% of their mean), and the worst by 2.5 eV, which can reverse the change on switching. So such a difference may come from the face that was found, and not from the film or electrode."], "members": [{"member": "1/2 F added for each outermost cation", "note": "The film is reconstructed at the face that the polarisation points towards, which can move a barrier by several tenths of an eV. It has doubts on spin, carriers that may spill into the film in r²SCAN+rVV10 and a barrier that electrons in the film probably pin.", "HSE06's edges on r²SCAN+rVV10's line-up": 1.16}, {"member": "1/2 H added for each outermost cation", "note": "The film is reconstructed at the face that the polarisation points towards, which can move a barrier by several tenths of an eV. It has doubts on spin, carriers that may spill into the film in r²SCAN+rVV10 and a barrier that electrons in the film probably pin.", "HSE06's edges on r²SCAN+rVV10's line-up": 1.13}, {"member": "1/2 N added for each outermost cation", "note": "The film is reconstructed at the face that the polarisation points towards, which can move a barrier by several tenths of an eV. It has doubts on spin, carriers that may spill into the film in r²SCAN+rVV10 and a barrier that electrons in the film probably pin.", "HSE06's edges on r²SCAN+rVV10's line-up": 1.34}, {"member": "1/2 O added and 1/2 H added for each outermost cation", "note": "The film is reconstructed at the face that the polarisation points towards, which can move a barrier by several tenths of an eV. It has doubts on carriers that may spill into the film in r²SCAN+rVV10 and a barrier that electrons in the film probably pin.", "HSE06's edges on r²SCAN+rVV10's line-up": 1.22}, {"member": "1/2 O removed and 1/2 F added for each outermost cation", "note": "The film is reconstructed at the face that the polarisation points towards, which can move a barrier by several tenths of an eV. It has doubts on carriers that may spill into the film in r²SCAN+rVV10 and a barrier that electrons in the film probably pin.", "HSE06's edges on r²SCAN+rVV10's line-up": 1.18}, {"member": "1/2 O removed and 1/2 N added for each outermost cation", "note": "The film is reconstructed at the face that the polarisation points towards, which can move a barrier by several tenths of an eV. It has doubts on spin, carriers that may spill into the film in r²SCAN+rVV10 and a barrier that electrons in the film probably pin.", "HSE06's edges on r²SCAN+rVV10's line-up": 1.37}, {"member": "no change", "note": "The film is reconstructed at the face that the polarisation points towards, which can move a barrier by several tenths of an eV. It has doubts on spin, carriers that may spill into the film in r²SCAN+rVV10 and a barrier that electrons in the film probably pin.", "HSE06's edges on r²SCAN+rVV10's line-up": 1.24}]}, {"quantity": "the electron barrier at the top electrode, with the polarisation pointing away from it, in eV", "methods_and_checks": ["Each is a shorted, periodic stack at 0 K, relaxed in r²SCAN+rVV10 in VASP from one domain, with interfaces that the learned potential PET-MAD proposed. The other methods are single points on that structure. The electrodes are strained onto the film, by amounts and in cells that can differ between members. An alloy is one ordered arrangement. A stack with an electrode of pure Fe, Co or Ni has collinear spin, and any other has no spin, even if it's magnetic. A barrier is the distance from the Fermi level to the film's band edge, extrapolated to its outermost cations along the straight line of the electrostatic potential at its middle's atoms, whose slope is the field. In a polar (001) fluorite that line is fitted with a tail from each face, which falls to 31% a plane, so its field is the one that the middle would have without the faces' distortions. These ideal interfaces miss our marks against measured ones, which are rough, oxidised and full of defects. Our 52 barriers with HSE06's edges are a mean of 0.6 eV (28%) off, counting three that we couldn't calculate as wholly wrong, and their changes between electrodes 0.47 eV (94%), with 71% of signs right. In GaN the Fermi level always came out too near the valence band, by up to 1.2 eV. In our own tests, HSE06 in the whole stack differed from its edges alone by a mean of 0.15 eV, and by up to 0.7 (25%). An electrode twice as thick moved two stacks' barriers by up to 0.07 eV (3%), and Quantum ESPRESSO matched VASP's PBEsol barriers to a mean of 0.01 eV (under 1%). Faces of nearly the same energy can have very different barriers, and the search can miss a lower one. Between HfO₂, Hf₀.₅Zr₀.₅O₂ and ZrO₂ on one electrode, beyond the usual shift between those films, 30% of the barriers differed by over 0.25 eV (14% of their mean), and the worst by 2.5 eV, which can reverse the change on switching. So such a difference may come from the face that was found, and not from the film or electrode."], "members": [{"member": "1/2 F added for each outermost cation", "note": "The film is reconstructed at the face that the polarisation points towards, which can move a barrier by several tenths of an eV. It has doubts on spin, carriers that may spill into the film in r²SCAN+rVV10 and a barrier that electrons in the film probably pin.", "r²SCAN+rVV10": 0.75, "PBEsol": 0.63, "LDA": 0.61, "RPBE": 0.65, "TASK": 0.92}, {"member": "1/2 H added for each outermost cation", "note": "The film is reconstructed at the face that the polarisation points towards, which can move a barrier by several tenths of an eV. It has doubts on spin, carriers that may spill into the film in r²SCAN+rVV10 and a barrier that electrons in the film probably pin.", "r²SCAN+rVV10": 0.72, "PBEsol": 0.61, "LDA": 0.59, "RPBE": 0.62, "TASK": 0.84}, {"member": "1/2 N added for each outermost cation", "note": "The film is reconstructed at the face that the polarisation points towards, which can move a barrier by several tenths of an eV. It has doubts on spin, carriers that may spill into the film in r²SCAN+rVV10 and a barrier that electrons in the film probably pin.", "r²SCAN+rVV10": 0.93, "PBEsol": 0.8, "LDA": 0.78, "RPBE": 0.82, "TASK": 1.12}, {"member": "1/2 O added and 1/2 H added for each outermost cation", "note": "The film is reconstructed at the face that the polarisation points towards, which can move a barrier by several tenths of an eV. It has doubts on carriers that may spill into the film in r²SCAN+rVV10 and a barrier that electrons in the film probably pin.", "r²SCAN+rVV10": 0.81, "PBEsol": 0.7, "LDA": 0.69, "RPBE": 0.72, "TASK": 0.96}, {"member": "1/2 O removed and 1/2 F added for each outermost cation", "note": "The film is reconstructed at the face that the polarisation points towards, which can move a barrier by several tenths of an eV. It has doubts on carriers that may spill into the film in r²SCAN+rVV10 and a barrier that electrons in the film probably pin.", "r²SCAN+rVV10": 0.77, "PBEsol": 0.63, "LDA": 0.61, "RPBE": 0.66, "TASK": 0.93}, {"member": "1/2 O removed and 1/2 N added for each outermost cation", "note": "The film is reconstructed at the face that the polarisation points towards, which can move a barrier by several tenths of an eV. It has doubts on spin, carriers that may spill into the film in r²SCAN+rVV10 and a barrier that electrons in the film probably pin.", "r²SCAN+rVV10": 0.96, "PBEsol": 0.82, "LDA": 0.8, "RPBE": 0.85, "TASK": 1.16}, {"member": "no change", "note": "The film is reconstructed at the face that the polarisation points towards, which can move a barrier by several tenths of an eV. It has doubts on spin, carriers that may spill into the film in r²SCAN+rVV10 and a barrier that electrons in the film probably pin.", "r²SCAN+rVV10": 0.83, "PBEsol": 0.7, "LDA": 0.68, "RPBE": 0.72, "TASK": 0.99}], "agreement": {"margin": 0.05, "all methods": {"on_each_member's_sign": {"agree": 7, "disagree": 0}, "on_each_pair's_order": {"agree": 14, "disagree": 0, "too_close_to_tell": 7}}, "PBEsol against r²SCAN+rVV10": {"on_each_member's_sign": {"agree": 7, "disagree": 0}, "on_each_pair's_order": {"agree": 15, "disagree": 0, "too_close_to_tell": 6}, "mean_difference": -0.126, "mean_absolute_difference_as_percent_of_the_mean_size": 15.3, "mean_absolute_difference_in_changes_between_members_as_percent_of_their_mean_size": 14.0}, "LDA against r²SCAN+rVV10": {"on_each_member's_sign": {"agree": 7, "disagree": 0}, "on_each_pair's_order": {"agree": 15, "disagree": 0, "too_close_to_tell": 6}, "mean_difference": -0.144, "mean_absolute_difference_as_percent_of_the_mean_size": 17.5, "mean_absolute_difference_in_changes_between_members_as_percent_of_their_mean_size": 16.7}, "RPBE against r²SCAN+rVV10": {"on_each_member's_sign": {"agree": 7, "disagree": 0}, "on_each_pair's_order": {"agree": 15, "disagree": 0, "too_close_to_tell": 6}, "mean_difference": -0.104, "mean_absolute_difference_as_percent_of_the_mean_size": 12.7, "mean_absolute_difference_in_changes_between_members_as_percent_of_their_mean_size": 7.9}, "TASK against r²SCAN+rVV10": {"on_each_member's_sign": {"agree": 7, "disagree": 0}, "on_each_pair's_order": {"agree": 14, "disagree": 0, "too_close_to_tell": 7}, "mean_difference": 0.164, "mean_absolute_difference_as_percent_of_the_mean_size": 19.9, "mean_absolute_difference_in_changes_between_members_as_percent_of_their_mean_size": 28.9}}}, {"quantity": "the upward polarisation in the film's middle, as a share of the bulk's at the same strain, after relaxing from the upward state", "methods_and_checks": ["Each is a shorted, periodic stack at 0 K, relaxed in r²SCAN+rVV10 in VASP from one domain, with interfaces that the learned potential PET-MAD proposed. The other methods are single points on that structure. The electrodes are strained onto the film, by amounts and in cells that can differ between members. An alloy is one ordered arrangement. A stack with an electrode of pure Fe, Co or Ni has collinear spin, and any other has no spin, even if it's magnetic. The barriers' changes on switching also miss our mark. Eight are a mean of 0.7 eV (130%) from measured ones, which is worse than guessing no change. SrRuO₃'s screening length on BaTiO₃ is 2.1 and 3.4 times two measured ones. An electrode twice as thick moved two stacks' changes by 0.05 eV (14 and 10%). Faces of nearly the same energy can have very different barriers, and the search can miss a lower one. Between HfO₂, Hf₀.₅Zr₀.₅O₂ and ZrO₂ on one electrode, beyond the usual shift between those films, 30% of the barriers differed by over 0.25 eV (14% of their mean), and the worst by 2.5 eV, which can reverse the change on switching. So such a difference may come from the face that was found, and not from the film or electrode."], "members": [{"member": "1/2 F added for each outermost cation", "note": "The film is reconstructed at the face that the polarisation points towards, which can move a barrier by several tenths of an eV. It has doubts on spin, carriers that may spill into the film in r²SCAN+rVV10 and a barrier that electrons in the film probably pin.", "r²SCAN+rVV10": 0.97}, {"member": "1/2 H added for each outermost cation", "note": "The film is reconstructed at the face that the polarisation points towards, which can move a barrier by several tenths of an eV. It has doubts on spin, carriers that may spill into the film in r²SCAN+rVV10 and a barrier that electrons in the film probably pin.", "r²SCAN+rVV10": 0.93}, {"member": "1/2 N added for each outermost cation", "note": "The film is reconstructed at the face that the polarisation points towards, which can move a barrier by several tenths of an eV. It has doubts on spin, carriers that may spill into the film in r²SCAN+rVV10 and a barrier that electrons in the film probably pin.", "r²SCAN+rVV10": 0.9}, {"member": "1/2 O added and 1/2 H added for each outermost cation", "note": "The film is reconstructed at the face that the polarisation points towards, which can move a barrier by several tenths of an eV. It has doubts on carriers that may spill into the film in r²SCAN+rVV10 and a barrier that electrons in the film probably pin.", "r²SCAN+rVV10": 0.94}, {"member": "1/2 O removed and 1/2 F added for each outermost cation", "note": "The film is reconstructed at the face that the polarisation points towards, which can move a barrier by several tenths of an eV. It has doubts on carriers that may spill into the film in r²SCAN+rVV10 and a barrier that electrons in the film probably pin.", "r²SCAN+rVV10": 0.94}, {"member": "1/2 O removed and 1/2 N added for each outermost cation", "note": "The film is reconstructed at the face that the polarisation points towards, which can move a barrier by several tenths of an eV. It has doubts on spin, carriers that may spill into the film in r²SCAN+rVV10 and a barrier that electrons in the film probably pin.", "r²SCAN+rVV10": 0.83}, {"member": "no change", "note": "The film is reconstructed at the face that the polarisation points towards, which can move a barrier by several tenths of an eV. It has doubts on spin, carriers that may spill into the film in r²SCAN+rVV10 and a barrier that electrons in the film probably pin.", "r²SCAN+rVV10": 0.85}]}, {"quantity": "the downward polarisation in the film's middle, as a share of the bulk's at the same strain, after relaxing from the downward state", "methods_and_checks": ["Each is a shorted, periodic stack at 0 K, relaxed in r²SCAN+rVV10 in VASP from one domain, with interfaces that the learned potential PET-MAD proposed. The other methods are single points on that structure. The electrodes are strained onto the film, by amounts and in cells that can differ between members. An alloy is one ordered arrangement. A stack with an electrode of pure Fe, Co or Ni has collinear spin, and any other has no spin, even if it's magnetic. The barriers' changes on switching also miss our mark. Eight are a mean of 0.7 eV (130%) from measured ones, which is worse than guessing no change. SrRuO₃'s screening length on BaTiO₃ is 2.1 and 3.4 times two measured ones. An electrode twice as thick moved two stacks' changes by 0.05 eV (14 and 10%). Faces of nearly the same energy can have very different barriers, and the search can miss a lower one. Between HfO₂, Hf₀.₅Zr₀.₅O₂ and ZrO₂ on one electrode, beyond the usual shift between those films, 30% of the barriers differed by over 0.25 eV (14% of their mean), and the worst by 2.5 eV, which can reverse the change on switching. So such a difference may come from the face that was found, and not from the film or electrode."], "members": [{"member": "1/2 F added for each outermost cation", "note": "The film is reconstructed at the face that the polarisation points towards, which can move a barrier by several tenths of an eV. It has doubts on spin, carriers that may spill into the film in r²SCAN+rVV10 and a barrier that electrons in the film probably pin.", "r²SCAN+rVV10": 0.88}, {"member": "1/2 H added for each outermost cation", "note": "The film is reconstructed at the face that the polarisation points towards, which can move a barrier by several tenths of an eV. It has doubts on spin, carriers that may spill into the film in r²SCAN+rVV10 and a barrier that electrons in the film probably pin.", "r²SCAN+rVV10": 0.89}, {"member": "1/2 N added for each outermost cation", "note": "The film is reconstructed at the face that the polarisation points towards, which can move a barrier by several tenths of an eV. It has doubts on spin, carriers that may spill into the film in r²SCAN+rVV10 and a barrier that electrons in the film probably pin.", "r²SCAN+rVV10": 0.83}, {"member": "1/2 O added and 1/2 H added for each outermost cation", "note": "The film is reconstructed at the face that the polarisation points towards, which can move a barrier by several tenths of an eV. It has doubts on carriers that may spill into the film in r²SCAN+rVV10 and a barrier that electrons in the film probably pin.", "r²SCAN+rVV10": 0.87}, {"member": "1/2 O removed and 1/2 F added for each outermost cation", "note": "The film is reconstructed at the face that the polarisation points towards, which can move a barrier by several tenths of an eV. It has doubts on carriers that may spill into the film in r²SCAN+rVV10 and a barrier that electrons in the film probably pin.", "r²SCAN+rVV10": 0.88}, {"member": "1/2 O removed and 1/2 N added for each outermost cation", "note": "The film is reconstructed at the face that the polarisation points towards, which can move a barrier by several tenths of an eV. It has doubts on spin, carriers that may spill into the film in r²SCAN+rVV10 and a barrier that electrons in the film probably pin.", "r²SCAN+rVV10": 0.83}]}, {"quantity": "the top electrode's electron barrier with the polarisation pointing away from it, less that with it pointing towards it, in eV", "methods_and_checks": ["Each is a shorted, periodic stack at 0 K, relaxed in r²SCAN+rVV10 in VASP from one domain, with interfaces that the learned potential PET-MAD proposed. The other methods are single points on that structure. The electrodes are strained onto the film, by amounts and in cells that can differ between members. An alloy is one ordered arrangement. A stack with an electrode of pure Fe, Co or Ni has collinear spin, and any other has no spin, even if it's magnetic. A barrier is the distance from the Fermi level to the film's band edge, extrapolated to its outermost cations along the straight line of the electrostatic potential at its middle's atoms, whose slope is the field. In a polar (001) fluorite that line is fitted with a tail from each face, which falls to 31% a plane, so its field is the one that the middle would have without the faces' distortions. A cubic electrode on a perovskite starts from one registry in both polarities, and otherwise each polarity has its own lowest interfaces. A change in their bonding can outweigh the imperfect screening, and reverse the sign. The barriers' changes on switching also miss our mark. Eight are a mean of 0.7 eV (130%) from measured ones, which is worse than guessing no change. SrRuO₃'s screening length on BaTiO₃ is 2.1 and 3.4 times two measured ones. An electrode twice as thick moved two stacks' changes by 0.05 eV (14 and 10%). Faces of nearly the same energy can have very different barriers, and the search can miss a lower one. Between HfO₂, Hf₀.₅Zr₀.₅O₂ and ZrO₂ on one electrode, beyond the usual shift between those films, 30% of the barriers differed by over 0.25 eV (14% of their mean), and the worst by 2.5 eV, which can reverse the change on switching. So such a difference may come from the face that was found, and not from the film or electrode."], "members": [{"member": "1/2 F added for each outermost cation", "note": "The film is reconstructed at the face that the polarisation points towards, which can move a barrier by several tenths of an eV. It has doubts on spin, carriers that may spill into the film in r²SCAN+rVV10 and a barrier that electrons in the film probably pin.", "r²SCAN+rVV10": -0.08, "PBEsol": -0.08, "LDA": -0.08, "RPBE": -0.09, "TASK": -0.12}, {"member": "1/2 H added for each outermost cation", "note": "The film is reconstructed at the face that the polarisation points towards, which can move a barrier by several tenths of an eV. It has doubts on spin, carriers that may spill into the film in r²SCAN+rVV10 and a barrier that electrons in the film probably pin.", "r²SCAN+rVV10": 0.07, "PBEsol": 0.09, "LDA": 0.09, "RPBE": 0.07, "TASK": 0.0}, {"member": "1/2 N added for each outermost cation", "note": "The film is reconstructed at the face that the polarisation points towards, which can move a barrier by several tenths of an eV. It has doubts on spin, carriers that may spill into the film in r²SCAN+rVV10 and a barrier that electrons in the film probably pin.", "r²SCAN+rVV10": 0.41, "PBEsol": 0.38, "LDA": 0.38, "RPBE": 0.38, "TASK": 0.47}, {"member": "1/2 O added and 1/2 H added for each outermost cation", "note": "The film is reconstructed at the face that the polarisation points towards, which can move a barrier by several tenths of an eV. It has doubts on carriers that may spill into the film in r²SCAN+rVV10 and a barrier that electrons in the film probably pin."}, {"member": "1/2 O removed and 1/2 F added for each outermost cation", "note": "The film is reconstructed at the face that the polarisation points towards, which can move a barrier by several tenths of an eV. It has doubts on carriers that may spill into the film in r²SCAN+rVV10 and a barrier that electrons in the film probably pin.", "r²SCAN+rVV10": 0.08, "PBEsol": 0.04, "LDA": 0.03, "RPBE": 0.05, "TASK": 0.12}, {"member": "1/2 O removed and 1/2 N added for each outermost cation", "note": "The film is reconstructed at the face that the polarisation points towards, which can move a barrier by several tenths of an eV. It has doubts on spin, carriers that may spill into the film in r²SCAN+rVV10 and a barrier that electrons in the film probably pin.", "r²SCAN+rVV10": 0.77, "PBEsol": 0.62, "LDA": 0.6, "RPBE": 0.69, "TASK": 1.09}, {"member": "no change", "note": "The film is reconstructed at the face that the polarisation points towards, which can move a barrier by several tenths of an eV. It has doubts on spin, carriers that may spill into the film in r²SCAN+rVV10 and a barrier that electrons in the film probably pin.", "r²SCAN+rVV10": 0.58, "PBEsol": 0.44, "LDA": 0.42, "RPBE": 0.49, "TASK": 0.8}]}, {"quantity": "the top electrode's effective screening length, in Å", "methods_and_checks": ["Each is a shorted, periodic stack at 0 K, relaxed in r²SCAN+rVV10 in VASP from one domain, with interfaces that the learned potential PET-MAD proposed. The other methods are single points on that structure. The electrodes are strained onto the film, by amounts and in cells that can differ between members. An alloy is one ordered arrangement. A stack with an electrode of pure Fe, Co or Ni has collinear spin, and any other has no spin, even if it's magnetic. A barrier is the distance from the Fermi level to the film's band edge, extrapolated to its outermost cations along the straight line of the electrostatic potential at its middle's atoms, whose slope is the field. In a polar (001) fluorite that line is fitted with a tail from each face, which falls to 31% a plane, so its field is the one that the middle would have without the faces' distortions. The effective screening length is ε₀ times the barrier's change on switching, over the displacement field's. A cubic electrode on a perovskite starts from one registry in both polarities, and otherwise each polarity has its own lowest interfaces. A change in their bonding can outweigh the imperfect screening, and reverse the sign. The barriers' changes on switching also miss our mark. Eight are a mean of 0.7 eV (130%) from measured ones, which is worse than guessing no change. SrRuO₃'s screening length on BaTiO₃ is 2.1 and 3.4 times two measured ones. An electrode twice as thick moved two stacks' changes by 0.05 eV (14 and 10%). Faces of nearly the same energy can have very different barriers, and the search can miss a lower one. Between HfO₂, Hf₀.₅Zr₀.₅O₂ and ZrO₂ on one electrode, beyond the usual shift between those films, 30% of the barriers differed by over 0.25 eV (14% of their mean), and the worst by 2.5 eV, which can reverse the change on switching. So such a difference may come from the face that was found, and not from the film or electrode."], "members": [{"member": "1/2 F added for each outermost cation", "note": "The film is reconstructed at the face that the polarisation points towards, which can move a barrier by several tenths of an eV. It has doubts on spin, carriers that may spill into the film in r²SCAN+rVV10 and a barrier that electrons in the film probably pin.", "r²SCAN+rVV10": -0.007}, {"member": "1/2 H added for each outermost cation", "note": "The film is reconstructed at the face that the polarisation points towards, which can move a barrier by several tenths of an eV. It has doubts on spin, carriers that may spill into the film in r²SCAN+rVV10 and a barrier that electrons in the film probably pin.", "r²SCAN+rVV10": 0.006}, {"member": "1/2 N added for each outermost cation", "note": "The film is reconstructed at the face that the polarisation points towards, which can move a barrier by several tenths of an eV. It has doubts on spin, carriers that may spill into the film in r²SCAN+rVV10 and a barrier that electrons in the film probably pin.", "r²SCAN+rVV10": 0.04}, {"member": "1/2 O added and 1/2 H added for each outermost cation", "note": "The film is reconstructed at the face that the polarisation points towards, which can move a barrier by several tenths of an eV. It has doubts on carriers that may spill into the film in r²SCAN+rVV10 and a barrier that electrons in the film probably pin."}, {"member": "1/2 O removed and 1/2 F added for each outermost cation", "note": "The film is reconstructed at the face that the polarisation points towards, which can move a barrier by several tenths of an eV. It has doubts on carriers that may spill into the film in r²SCAN+rVV10 and a barrier that electrons in the film probably pin.", "r²SCAN+rVV10": 0.008}, {"member": "1/2 O removed and 1/2 N added for each outermost cation", "note": "The film is reconstructed at the face that the polarisation points towards, which can move a barrier by several tenths of an eV. It has doubts on spin, carriers that may spill into the film in r²SCAN+rVV10 and a barrier that electrons in the film probably pin.", "r²SCAN+rVV10": 0.078}, {"member": "no change", "note": "The film is reconstructed at the face that the polarisation points towards, which can move a barrier by several tenths of an eV. It has doubts on spin, carriers that may spill into the film in r²SCAN+rVV10 and a barrier that electrons in the film probably pin.", "r²SCAN+rVV10": 0.057}]}, {"quantity": "the built-in voltage, as the top's electron barrier less the bottom's at no displacement field, in V", "methods_and_checks": ["Each is a shorted, periodic stack at 0 K, relaxed in r²SCAN+rVV10 in VASP from one domain, with interfaces that the learned potential PET-MAD proposed. The other methods are single points on that structure. The electrodes are strained onto the film, by amounts and in cells that can differ between members. An alloy is one ordered arrangement. A stack with an electrode of pure Fe, Co or Ni has collinear spin, and any other has no spin, even if it's magnetic. A barrier is the distance from the Fermi level to the film's band edge, extrapolated to its outermost cations along the straight line of the electrostatic potential at its middle's atoms, whose slope is the field. In a polar (001) fluorite that line is fitted with a tail from each face, which falls to 31% a plane, so its field is the one that the middle would have without the faces' distortions. The four built-in voltages that we checked against measurements were a mean of 1.3 V (about 190%) off, and two had the wrong sign. Faces of nearly the same energy can have very different barriers, and the search can miss a lower one. Between HfO₂, Hf₀.₅Zr₀.₅O₂ and ZrO₂ on one electrode, beyond the usual shift between those films, 30% of the barriers differed by over 0.25 eV (14% of their mean), and the worst by 2.5 eV, which can reverse the change on switching. So such a difference may come from the face that was found, and not from the film or electrode."], "members": [{"member": "1/2 F added for each outermost cation", "note": "The film is reconstructed at the face that the polarisation points towards, which can move a barrier by several tenths of an eV. It has doubts on spin, carriers that may spill into the film in r²SCAN+rVV10 and a barrier that electrons in the film probably pin.", "r²SCAN+rVV10": 0.25, "LDA": 0.18, "RPBE": 0.23, "TASK": 0.4}, {"member": "1/2 H added for each outermost cation", "note": "The film is reconstructed at the face that the polarisation points towards, which can move a barrier by several tenths of an eV. It has doubts on spin, carriers that may spill into the film in r²SCAN+rVV10 and a barrier that electrons in the film probably pin.", "PBEsol": 0.05, "LDA": 0.04, "RPBE": 0.09, "TASK": 0.23}, {"member": "1/2 N added for each outermost cation", "note": "The film is reconstructed at the face that the polarisation points towards, which can move a barrier by several tenths of an eV. It has doubts on spin, carriers that may spill into the film in r²SCAN+rVV10 and a barrier that electrons in the film probably pin.", "r²SCAN+rVV10": 0.16, "RPBE": 0.14, "TASK": 0.28}, {"member": "1/2 O added and 1/2 H added for each outermost cation", "note": "The film is reconstructed at the face that the polarisation points towards, which can move a barrier by several tenths of an eV. It has doubts on carriers that may spill into the film in r²SCAN+rVV10 and a barrier that electrons in the film probably pin."}, {"member": "1/2 O removed and 1/2 F added for each outermost cation", "note": "The film is reconstructed at the face that the polarisation points towards, which can move a barrier by several tenths of an eV. It has doubts on carriers that may spill into the film in r²SCAN+rVV10 and a barrier that electrons in the film probably pin.", "r²SCAN+rVV10": 0.18, "LDA": 0.12, "TASK": 0.3}, {"member": "1/2 O removed and 1/2 N added for each outermost cation", "note": "The film is reconstructed at the face that the polarisation points towards, which can move a barrier by several tenths of an eV. It has doubts on spin, carriers that may spill into the film in r²SCAN+rVV10 and a barrier that electrons in the film probably pin.", "r²SCAN+rVV10": 0.04, "PBEsol": 0.04, "LDA": 0.03, "RPBE": 0.03, "TASK": 0.02}]}, {"quantity": "the energy polarised upwards less downwards, in J/m²", "methods_and_checks": ["Each is a shorted, periodic stack at 0 K, relaxed in r²SCAN+rVV10 in VASP from one domain, with interfaces that the learned potential PET-MAD proposed. The other methods are single points on that structure. The electrodes are strained onto the film, by amounts and in cells that can differ between members. An alloy is one ordered arrangement. A stack with an electrode of pure Fe, Co or Ni has collinear spin, and any other has no spin, even if it's magnetic. These energies have no measured values to be checked against. Faces of nearly the same energy can have very different barriers, and the search can miss a lower one. Between HfO₂, Hf₀.₅Zr₀.₅O₂ and ZrO₂ on one electrode, beyond the usual shift between those films, 30% of the barriers differed by over 0.25 eV (14% of their mean), and the worst by 2.5 eV, which can reverse the change on switching. So such a difference may come from the face that was found, and not from the film or electrode."], "members": [{"member": "1/2 F added for each outermost cation", "note": "The film is reconstructed at the face that the polarisation points towards, which can move a barrier by several tenths of an eV. It has doubts on spin, carriers that may spill into the film in r²SCAN+rVV10 and a barrier that electrons in the film probably pin.", "r²SCAN+rVV10": -0.15, "PBEsol": -0.1, "LDA": -0.02}, {"member": "1/2 H added for each outermost cation", "note": "The film is reconstructed at the face that the polarisation points towards, which can move a barrier by several tenths of an eV. It has doubts on spin, carriers that may spill into the film in r²SCAN+rVV10 and a barrier that electrons in the film probably pin.", "r²SCAN+rVV10": -0.14, "PBEsol": -0.14}, {"member": "1/2 N added for each outermost cation", "note": "The film is reconstructed at the face that the polarisation points towards, which can move a barrier by several tenths of an eV. It has doubts on spin, carriers that may spill into the film in r²SCAN+rVV10 and a barrier that electrons in the film probably pin.", "PBEsol": -0.25, "LDA": -0.25}, {"member": "1/2 O added and 1/2 H added for each outermost cation", "note": "The film is reconstructed at the face that the polarisation points towards, which can move a barrier by several tenths of an eV. It has doubts on carriers that may spill into the film in r²SCAN+rVV10 and a barrier that electrons in the film probably pin.", "r²SCAN+rVV10": -0.28, "PBEsol": -0.28, "LDA": -0.27, "RPBE": -0.28}, {"member": "1/2 O removed and 1/2 F added for each outermost cation", "note": "The film is reconstructed at the face that the polarisation points towards, which can move a barrier by several tenths of an eV. It has doubts on carriers that may spill into the film in r²SCAN+rVV10 and a barrier that electrons in the film probably pin.", "r²SCAN+rVV10": -0.26, "LDA": -0.16}, {"member": "1/2 O removed and 1/2 N added for each outermost cation", "note": "The film is reconstructed at the face that the polarisation points towards, which can move a barrier by several tenths of an eV. It has doubts on spin, carriers that may spill into the film in r²SCAN+rVV10 and a barrier that electrons in the film probably pin.", "r²SCAN+rVV10": -0.18}]}, {"quantity": "the energy of the change, with the film polarised upwards, in eV for each atom or OH added, removed or replaced, against the gases' molecules", "methods_and_checks": ["Each is a shorted, periodic stack at 0 K, relaxed in r²SCAN+rVV10 in VASP from one domain, with interfaces that the learned potential PET-MAD proposed. The other methods are single points on that structure. The electrodes are strained onto the film, by amounts and in cells that can differ between members. An alloy is one ordered arrangement. A stack with an electrode of pure Fe, Co or Ni has collinear spin, and any other has no spin, even if it's magnetic. These energies have no measured values to be checked against. Faces of nearly the same energy can have very different barriers, and the search can miss a lower one. Between HfO₂, Hf₀.₅Zr₀.₅O₂ and ZrO₂ on one electrode, beyond the usual shift between those films, 30% of the barriers differed by over 0.25 eV (14% of their mean), and the worst by 2.5 eV, which can reverse the change on switching. So such a difference may come from the face that was found, and not from the film or electrode."], "members": [{"member": "1/2 F added for each outermost cation", "note": "The film is reconstructed at the face that the polarisation points towards, which can move a barrier by several tenths of an eV. It has doubts on spin, carriers that may spill into the film in r²SCAN+rVV10 and a barrier that electrons in the film probably pin.", "r²SCAN+rVV10": -5.07, "PBEsol": -4.55, "LDA": -4.87, "RPBE": -4.3}, {"member": "1/2 H added for each outermost cation", "note": "The film is reconstructed at the face that the polarisation points towards, which can move a barrier by several tenths of an eV. It has doubts on spin, carriers that may spill into the film in r²SCAN+rVV10 and a barrier that electrons in the film probably pin.", "r²SCAN+rVV10": -0.93, "LDA": -1.18, "RPBE": -0.65}, {"member": "1/2 N added for each outermost cation", "note": "The film is reconstructed at the face that the polarisation points towards, which can move a barrier by several tenths of an eV. It has doubts on spin, carriers that may spill into the film in r²SCAN+rVV10 and a barrier that electrons in the film probably pin.", "r²SCAN+rVV10": -4.14, "PBEsol": -3.84, "LDA": -4.22, "RPBE": -3.24}, {"member": "1/2 O added and 1/2 H added for each outermost cation", "note": "The film is reconstructed at the face that the polarisation points towards, which can move a barrier by several tenths of an eV. It has doubts on carriers that may spill into the film in r²SCAN+rVV10 and a barrier that electrons in the film probably pin.", "r²SCAN+rVV10": -6.42, "PBEsol": -6.01, "LDA": -6.63, "RPBE": -5.22}, {"member": "1/2 O removed and 1/2 F added for each outermost cation", "note": "The film is reconstructed at the face that the polarisation points towards, which can move a barrier by several tenths of an eV. It has doubts on carriers that may spill into the film in r²SCAN+rVV10 and a barrier that electrons in the film probably pin.", "r²SCAN+rVV10": 0.48, "PBEsol": 0.57, "LDA": 0.73, "RPBE": 0.3}, {"member": "1/2 O removed and 1/2 N added for each outermost cation", "note": "The film is reconstructed at the face that the polarisation points towards, which can move a barrier by several tenths of an eV. It has doubts on spin, carriers that may spill into the film in r²SCAN+rVV10 and a barrier that electrons in the film probably pin.", "r²SCAN+rVV10": 1.73, "PBEsol": 1.64, "LDA": 1.77, "RPBE": 1.67}]}, {"quantity": "the energy of the change, with the film polarised downwards, in eV for each atom or OH added, removed or replaced, against the gases' molecules", "methods_and_checks": ["Each is a shorted, periodic stack at 0 K, relaxed in r²SCAN+rVV10 in VASP from one domain, with interfaces that the learned potential PET-MAD proposed. The other methods are single points on that structure. The electrodes are strained onto the film, by amounts and in cells that can differ between members. An alloy is one ordered arrangement. A stack with an electrode of pure Fe, Co or Ni has collinear spin, and any other has no spin, even if it's magnetic. These energies have no measured values to be checked against. Faces of nearly the same energy can have very different barriers, and the search can miss a lower one. Between HfO₂, Hf₀.₅Zr₀.₅O₂ and ZrO₂ on one electrode, beyond the usual shift between those films, 30% of the barriers differed by over 0.25 eV (14% of their mean), and the worst by 2.5 eV, which can reverse the change on switching. So such a difference may come from the face that was found, and not from the film or electrode."], "members": [{"member": "1/2 F added for each outermost cation", "note": "The film is reconstructed at the face that the polarisation points towards, which can move a barrier by several tenths of an eV. It has doubts on spin, carriers that may spill into the film in r²SCAN+rVV10 and a barrier that electrons in the film probably pin.", "r²SCAN+rVV10": -4.82, "PBEsol": -4.39, "LDA": -4.83, "RPBE": -3.93}, {"member": "1/2 H added for each outermost cation", "note": "The film is reconstructed at the face that the polarisation points towards, which can move a barrier by several tenths of an eV. It has doubts on spin, carriers that may spill into the film in r²SCAN+rVV10 and a barrier that electrons in the film probably pin.", "r²SCAN+rVV10": -0.7, "PBEsol": -0.76, "LDA": -0.96, "RPBE": -0.44}, {"member": "1/2 N added for each outermost cation", "note": "The film is reconstructed at the face that the polarisation points towards, which can move a barrier by several tenths of an eV. It has doubts on spin, carriers that may spill into the film in r²SCAN+rVV10 and a barrier that electrons in the film probably pin.", "r²SCAN+rVV10": -3.79, "PBEsol": -3.44, "LDA": -3.81, "RPBE": -2.87}, {"member": "1/2 O added and 1/2 H added for each outermost cation", "note": "The film is reconstructed at the face that the polarisation points towards, which can move a barrier by several tenths of an eV. It has doubts on carriers that may spill into the film in r²SCAN+rVV10 and a barrier that electrons in the film probably pin.", "r²SCAN+rVV10": -5.96, "PBEsol": -5.54, "LDA": -6.18, "RPBE": -4.76}, {"member": "1/2 O removed and 1/2 F added for each outermost cation", "note": "The film is reconstructed at the face that the polarisation points towards, which can move a barrier by several tenths of an eV. It has doubts on carriers that may spill into the film in r²SCAN+rVV10 and a barrier that electrons in the film probably pin.", "r²SCAN+rVV10": 0.91, "PBEsol": 0.93, "LDA": 0.98, "RPBE": 0.84}, {"member": "1/2 O removed and 1/2 N added for each outermost cation", "note": "The film is reconstructed at the face that the polarisation points towards, which can move a barrier by several tenths of an eV. It has doubts on spin, carriers that may spill into the film in r²SCAN+rVV10 and a barrier that electrons in the film probably pin.", "r²SCAN+rVV10": 2.02, "PBEsol": 1.95, "LDA": 2.09, "RPBE": 1.95}], "agreement": {"margin": 0.05, "all methods": {"on_each_member's_sign": {"agree": 6, "disagree": 0}, "on_each_pair's_order": {"agree": 15, "disagree": 0}}, "PBEsol against r²SCAN+rVV10": {"on_each_member's_sign": {"agree": 6, "disagree": 0}, "on_each_pair's_order": {"agree": 15, "disagree": 0}, "mean_difference": 0.182, "mean_absolute_difference_as_percent_of_the_mean_size": 7.4, "mean_absolute_difference_in_changes_between_members_as_percent_of_their_mean_size": 7.1}, "LDA against r²SCAN+rVV10": {"on_each_member's_sign": {"agree": 6, "disagree": 0}, "on_each_pair's_order": {"agree": 15, "disagree": 0}, "mean_difference": -0.0617, "mean_absolute_difference_as_percent_of_the_mean_size": 3.6, "mean_absolute_difference_in_changes_between_members_as_percent_of_their_mean_size": 4.2}, "RPBE against r²SCAN+rVV10": {"on_each_member's_sign": {"agree": 6, "disagree": 0}, "on_each_pair's_order": {"agree": 15, "disagree": 0}, "mean_difference": 0.522, "mean_absolute_difference_as_percent_of_the_mean_size": 18.7, "mean_absolute_difference_in_changes_between_members_as_percent_of_their_mean_size": 16.5}}}]}